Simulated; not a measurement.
{"property": "core-level binding energies and their shifts (XPS)", "surface": "amorphous Al₂O₃ with 7.2 F per nm²", "species": "F2 (fluorine), after a reaction on the surface. It is split into 2 × F (bonded to the surface's Al). Within the adsorbate 1 F–F bond opened. Within the slab 1 Al–O bond opened and 2 Al–O and 1 O–O bonds formed.", "structure_from": "r²SCAN+rVV10 in our DFT code relaxed it, after a search with a learned potential. That search was for the whole adsorbate and met this product on the way, so other products may lie lower, and the barrier to it wasn't calculated. In that functional it lies at -3.43 eV from the clean slab and the free adsorbate.", "series": ["Core levels of the products of the adsorption of fluorinating gases on amorphous Al₂O₃ with 7.2 F per nm², changing the gas"], "slab": "The slab was cut from a glass that the learned potential PET-MAD-S 1.6 quenched from the melt, and that r²SCAN+rVV10 relaxed to zero stress. Its lower part is held, and carries three split water molecules. That potential placed the water, and annealed the slab, and r²SCAN+rVV10 then chose among several forms. The top's F atoms took the places of the hydroxyls from four split water molecules. Here its cell has 36 Al, 53 O, 10 F and 6 H in all, on 1.11 nm², which makes 0.90 of the added species per nm². This is one patch of 1.1 nm² of one glass, whose sites differ from each other and from other patches'. The clean face is metastable, as a rearranged form of a slab of 103 atoms lies about 1.2 eV lower in r²SCAN+rVV10.", "definition": "A binding energy is the energy that takes one electron out of that atom's core shell, with the other electrons relaxed and the nuclei held, as in the main line of an X-ray photoelectron spectrum (XPS). It counts from the clean face's vacuum level, with the substrate's own lines held where they are on the clean face, as spectra are aligned in practice. A measured spectrum counts from the sample's Fermi level, and so lies several eV lower, so it's the distances between the lines here, the substrate's included, that compare with one. A shift is this line less the other, so that a positive one is a higher binding energy. Its initial-state part is the change in the depth of the shell's Kohn–Sham level without a hole, and its final-state part is the rest, which is negative where the hole is better screened. Satellites, multiplets and vibrations are left out.", "method": "Plane-wave PAW DFT in VASP 6.6.1, in r²SCAN, HSE06 and PBEsol, all on that one structure, with a cutoff of 450 eV, real-space projectors, Gaussian smearing of 0.05 eV, the Γ point, and the Coulomb kernel cut off across the vacuum. The PAW files are Al_GW, O, F and H. Each energy is the difference of two self-consistent total energies, with and without the hole (ΔSCF). The hole is spherical and has no spin, and the rest of the core is frozen. The runs have no spin. The electron leaves the slab. Our own classical correction turns the thin slab, with a hole in every cell, into a thick solid with one hole. It treats the hole as a charge in a layered dielectric (after Komsa and Pasquarello, Phys. Rev. Lett. 110, 095505, 2013), whose permittivity is the slab's own answer to a field in r²SCAN. With a hole the bands' fillings are held, with few or no empty bands, so VASP's warnings of too few bands and of their order are expected. The energy is minimised until a step gains under 3 meV, or for at most 16 steps (twice, if those still gain over 30), in PBEsol from the ground state's orbitals, and then in each other functional from the last one's. That aims at the state which grows out of the ground state, though where the hole pulls an empty level down, electrons can drift into it. Charges are Bader's, from critic2, and count the hole's own. They're only a rough guide to a shift, since a hole makes its atom's basin swell, and the border between two atoms of one element moves easily. So a species' gain of Bader electrons overstates what the hole draws from the slab, most of all where its atom is bonded to the surface. A bond here is a distance within about 0.4 Å of the sum of two covalent radii.", "scale": "The calculation gives only differences, so each functional is made to match one measured line of each element, which no shift depends on: F 1s at 694.31 eV in HF gas (as given by Beach, 1985); Al 2p3/2 at 72.7 eV from the Fermi level in aluminium (as given by Preobrajenski et al., 2021), with HSE06 made to match r²SCAN on AlCl3 gas instead; O 1s at 539.9 eV in H2O gas (as given by Ozaki et al., 2016). ", "known_errors": "Our lab check was on OH, water and small molecules on oxides, half of them on TiO₂. r²SCAN missed 14 measured shifts between two lines of one element in one sample by 0.30 eV on average, or 11% of their mean size (HSE06 by 0.31 eV and PBEsol by 0.29 eV), and by 1.1 at most, and had the right sign in 14 of the 14 of 0.2 eV or more. It missed 4 distances between lines of unlike elements by 0.34 eV on average, or 0.16% (HSE06 by 0.26 eV and PBEsol by 0.53 eV), and by 0.5 at most. That met our own marks. It had no case like this one, with such a species on this sort of substrate, so these values' errors may be larger. The scale of Al is set in a metallic crystal, and carries over to other materials less well. On such scales r²SCAN's binding energies of gases were off from measurements by -0.1 to +0.1 eV for Sn, -1.2 to -0.3 eV for Ti, -1.1 to -0.3 eV for Cr, +0.3 to +0.4 eV for Fe and +0.2 to +0.9 eV for Co (at most 0.3%), and no other element was tested. A distance between such a line and another element's has that error too, and shifts between like compounds should be surer. On the molecules by which we chose the PAW files, r²SCAN's shifts differed on average from those of all-electron PySCF, whose whole core relaxes, by 0.03 eV for F (3%; 8 molecules; 0.01 eV in the final-state part alone), 0.15 eV for Al (6%; 6 molecules; 0.09 eV in the final-state part alone) and 0.03 eV for O (2%; 8 molecules; 0.05 eV in the final-state part alone). In tests on a few insulators and semiconductors, a line moved by 0.03 eV on average and 0.16 at most with the holes twice as far apart, at the same coverage (21 holes, in PBEsol); by 0.03 eV on average and 0.10 at most with a thicker slab (9 holes, in PBEsol); by 0.01 eV on average and 0.08 at most with a finer k-mesh (15 holes, in PBEsol); by 0.03 eV on average and 0.13 at most with a cutoff of 600 eV and exact projectors (9 holes, in r²SCAN). Between our thin slabs of one compound, the distance of the substrate's own lines from each other varies by up to about 0.4 eV (0.7 in SrTiO₃). No shift of a surface species from a free molecule was checked against measurements, and such a one also has the error of the face's vacuum level. The lines are for this coverage, and include the field of the species in the other cells. In three PBEsol tests outside metals, a quarter of the coverage moved a line by 0.14 to 0.37 eV, or 14 to 27% of the species' change to the vacuum level. A line also depends on its structure: bonds 0.02 Å shorter moved one molecule's Hf 4f by 0.22 eV.", "not_calculated": "The lines of 5 further sorts of atom in or beside the species.", "substrate": {"about": "Its own lines are of a hole on one atom near the clean slab's middle, which is only 5 Å under its outermost atoms, moved by their initial-state shifts to the mean of that element's atoms there.", "binding_energy_eV": {"Al 2p3/2": {"r²SCAN": 81.18, "HSE06": 81.2, "PBEsol": 80.92}, "O 1s": {"r²SCAN": 537.72, "HSE06": 537.72, "PBEsol": 537.74}}, "standard_deviation_of_those_atoms'_levels_in_r²SCAN_eV": {"Al": 0.41, "O": 0.36}, "electronic_permittivity_in_the_slab's_middle_in_r²SCAN": 2.8, "change_of_the_vacuum_level_from_the_clean_face's_in_r²SCAN_eV": 0.08}, "lines": [{"line": "F 1s", "atom": "F1", "which_is": "F, bonded to 2 Al of the surface", "atoms_like_it_with_itself": 1, "bond_lengths_ang": {"surface Al": [1.9, 1.91]}, "height_over_the_clean_face's_outermost_heavy_atom_ang": -1.5, "binding_energy_eV": {"r²SCAN": 691.71, "HSE06": 691.62, "PBEsol": 691.62}, "shifts": [{"from": "free F2's F bonded to F", "eV": {"r²SCAN": -5.04, "HSE06": -5.12, "PBEsol": -5.22}, "initial-state_part_in_r²SCAN_eV": -3.05, "final-state_part_in_r²SCAN_eV": -1.99}], "in_r²SCAN": {"bader_charge_without_and_with_the_hole_e": [-0.88, -0.05], "species'_gain_of_bader_electrons_with_the_hole": 0.18, "correction_for_the_hole's_images_already_included_eV": 2.7}}, {"line": "F 1s", "atom": "F2", "which_is": "F, bonded to 2 Al of the surface", "atoms_like_it_with_itself": 1, "bond_lengths_ang": {"surface Al": [1.75, 1.78]}, "height_over_the_clean_face's_outermost_heavy_atom_ang": -2.3, "binding_energy_eV": {"r²SCAN": 695.09, "HSE06": 695.06, "PBEsol": 694.86}, "shifts": [{"from": "free F2's F bonded to F", "eV": {"r²SCAN": -1.66, "HSE06": -1.68, "PBEsol": -1.98}, "initial-state_part_in_r²SCAN_eV": 0.11, "final-state_part_in_r²SCAN_eV": -1.77}], "in_r²SCAN": {"bader_charge_without_and_with_the_hole_e": [-0.87, -0.04], "species'_gain_of_bader_electrons_with_the_hole": 0.17, "correction_for_the_hole's_images_already_included_eV": 2.57}}, {"line": "Al 2p3/2", "atom": "Al3", "which_is": "surface Al bonded to 4 O and F, and to F of the species", "atoms_like_it_with_itself": 1, "bond_lengths_ang": {"O": [1.83, 1.84, 1.9, 1.93], "F": [1.87], "species F": [1.91]}, "height_over_the_clean_face's_outermost_heavy_atom_ang": -3.2, "binding_energy_eV": {"r²SCAN": 80.97, "HSE06": 80.96, "PBEsol": 80.66}, "shifts": [{"from": "the substrate's own line", "eV": {"r²SCAN": -0.21, "HSE06": -0.24, "PBEsol": -0.26}, "initial-state_part_in_r²SCAN_eV": -0.37, "final-state_part_in_r²SCAN_eV": 0.16}], "in_r²SCAN": {"bader_charge_without_and_with_the_hole_e": [2.53, 3.02], "correction_for_the_hole's_images_already_included_eV": 2.51}}, {"line": "O 1s", "atom": "O4", "which_is": "surface O bonded to O and 3 Al", "atoms_like_it_with_itself": 1, "bond_lengths_ang": {"O": [1.53], "Al": [1.86, 2.09, 2.17]}, "height_over_the_clean_face's_outermost_heavy_atom_ang": -3.6, "doubt": "Its energy was slow to settle, probably as electrons drifted into a level that the hole pulls down. So every functional's value may include some or all of that transfer, and a measured line may be split, or lie higher. ", "binding_energy_eV": {"r²SCAN": 539.28, "HSE06": 539.54, "PBEsol": 539.22}, "shifts": [{"from": "the substrate's own line", "eV": {"r²SCAN": 1.56, "HSE06": 1.82, "PBEsol": 1.48}, "initial-state_part_in_r²SCAN_eV": 2.19, "final-state_part_in_r²SCAN_eV": -0.63}], "in_r²SCAN": {"bader_charge_without_and_with_the_hole_e": [-0.92, -0.58], "correction_for_the_hole's_images_already_included_eV": 2.44}}, {"line": "Al 2p3/2", "atom": "Al5", "which_is": "surface Al bonded to 3 O and F, and to F of the species", "atoms_like_it_with_itself": 1, "bond_lengths_ang": {"O": [1.7, 1.82, 1.86], "F": [1.75], "species F": [1.78]}, "height_over_the_clean_face's_outermost_heavy_atom_ang": -3.2, "binding_energy_eV": {"r²SCAN": 82.07, "HSE06": 82.13, "PBEsol": 81.73}, "shifts": [{"from": "the substrate's own line", "eV": {"r²SCAN": 0.89, "HSE06": 0.93, "PBEsol": 0.81}, "initial-state_part_in_r²SCAN_eV": 0.54, "final-state_part_in_r²SCAN_eV": 0.35}], "in_r²SCAN": {"bader_charge_without_and_with_the_hole_e": [2.52, 3.04], "correction_for_the_hole's_images_already_included_eV": 2.5}}, {"line": "Al 2p3/2", "atom": "Al6", "which_is": "surface Al bonded to 2 F and 2 O, and to F of the species", "atoms_like_it_with_itself": 1, "bond_lengths_ang": {"F": [1.66, 1.76], "O": [1.89, 2.04], "species F": [1.9]}, "height_over_the_clean_face's_outermost_heavy_atom_ang": -1.0, "binding_energy_eV": {"r²SCAN": 81.54, "HSE06": 81.57, "PBEsol": 81.22}, "shifts": [{"from": "the substrate's own line", "eV": {"r²SCAN": 0.36, "HSE06": 0.37, "PBEsol": 0.29}, "initial-state_part_in_r²SCAN_eV": -0.22, "final-state_part_in_r²SCAN_eV": 0.58}], "in_r²SCAN": {"bader_charge_without_and_with_the_hole_e": [2.52, 2.99], "correction_for_the_hole's_images_already_included_eV": 2.77}}], "agreement_of_the_functionals": {"shifts_whose_sign_they_agree_on": 6, "shifts_whose_sign_they_disagree_on": 0, "their_mean_span": "0.18 eV, or 11% of the shifts' mean size"}, "clean_face's_top_atoms'_binding_energies_in_r²SCAN_eV": ["F bonded to 2 Al, 0.0 Å deep: 692.31", "F bonded to 2 Al, 1.3 Å deep: 693.33", "Al bonded to 2 F and 2 O, 1.0 Å deep: 81.18", "Al bonded to 2 F and 2 O, 2.4 Å deep: 81.94", "O bonded to 3 Al, 2.1 Å deep: 537.58", "O bonded to 3 Al, 2.3 Å deep: 538.76", "F bonded to Al, 0.5 Å deep: 690.53", "F bonded to Al, 1.5 Å deep: 691.86", "Al bonded to 2 F and 3 O, 1.5 Å deep: 81.08", "Al bonded to F and 4 O, 2.0 Å deep: 82.10", "Al bonded to 4 O and 2 F, 2.7 Å deep: 81.97", "Al bonded to 4 O, 2.9 Å deep: 80.53", "Al bonded to 4 O, 2.7 Å deep: 81.53"], "structure": {"about": "In Å, with z along the outward normal. The atoms with lines are numbered, and the rest of the species and the slab's nearest atoms follow.", "cell_ang": [[10.363, 0.0, 0.0], [-0.074, 10.699, 0.0], [0.0, 0.0, 22.0]], "atoms": ["F1 0.00 0.00 0.00", "F2 1.90 2.02 -0.82", "Al3 -0.55 -0.54 -1.75", "O4 4.24 1.03 -2.11", "Al5 2.48 0.60 -1.72", "Al6 -1.66 0.76 0.50", "O 3.19 1.52 -3.11", "F -0.91 1.79 1.57", "O 1.21 -0.30 -2.42", "Al 1.22 3.55 -1.35", "F 3.15 -0.64 -0.67", "F -2.94 -0.04 1.42", "O -2.13 -0.51 -0.82", "O 0.01 -2.28 -1.98", "F -0.57 1.32 -1.89", "O -1.54 -0.52 -3.40", "O -2.75 2.27 -0.34", "Al 6.02 1.54 -1.13", "Al 4.71 -1.04 -1.66", "O 5.64 -0.01 -0.48", "O 5.21 3.03 -0.56", "O 2.50 4.71 -0.76", "Al -3.50 -1.28 0.05", "O 3.51 -1.79 -2.96", "O 5.92 -1.06 -3.13", "Al 1.65 -2.00 -2.95", "O 7.05 1.55 -2.58", "O -0.48 3.69 -1.13", "O 1.50 3.88 -3.06", "Al -1.19 -3.26 -2.73"]}, "run_times": ["the ground state of a slab in VASP, in PBEsol and then r²SCAN and then HSE06, with its answer to a field (105 atoms): 705 s on 16 vCPUs (AMD EPYC).", "a core hole of a slab in VASP, in PBEsol and then r²SCAN and then HSE06, 6 runs (105 atoms): 375 to 882 s each on 16 vCPUs (AMD EPYC, Intel Xeon)."]}